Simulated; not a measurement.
{"formula": "Y6C2O2N", "space_group": "C2/m", "property": "relaxed structure and formation energy", "method": {"name": "r²SCAN", "program": "dft", "known_error": "On compounds other than oxides and halides in our tests, it missed measured formation enthalpies by 0.06 eV per atom and volumes by 1.6% on average. Its competing phases and elements may have used any of our builds. Put on one zero, their energies agreed within 0.13 meV per atom in nine of ten, but about one magnetic run in fifty ended in another state."}, "notes": ["A learned potential took the relaxation's first steps, and DFT finished it. No distortion of lower symmetry was looked for, except any that an order of spins or orbitals brings, so the crystal may be unstable against one.", "The hull is built from a list of measured and predicted phases of these elements, in the same method. Most of those were relaxed by a learned potential and then loosely by DFT, which in a few left the potential's cell as it was.", "In our tests the cohesive energies of 22 transition metals missed by 0.4 eV per atom on average, and a compound carries its elements' errors in proportion.", "The states at the Fermi level are averaged over about 0.1 eV.", "A label such as Y1 counts that element's sites, in the structure's order.", "The formation energy is relative to hcp Y (ferromagnetic in r²SCAN, unlike the real metal; the moments lower that metal by about 40 meV per Y atom), graphite, O₂ molecules and N₂ molecules.", "Our list of phases has no other structure of this formula, so none was compared."], "values": {"formation_energy_eV_per_atom": -1.78, "energy_above_hull_meV_per_atom": 15, "cohesive_energy_eV_per_atom": 6.36, "band_gap_eV": 0.0, "states_at_fermi_level_per_eV_per_atom": 0.21, "unenhanced_sommerfeld_coefficient_mJ_per_K2_per_mol_of_atoms": 0.5, "density_g_per_cm3": 5.45, "volume_Å3_per_atom": 16.73, "magnetic_order": "none", "dimensions_of_bonding": 3, "is_polar": false, "nearest_neighbours_Å": {"Y–N": 2.36, "Y–C": 2.4, "Y–O": 2.48}, "neighbours": {"Y1": "1 N at 2.36 Å, 2 C at 2.47 Å, 2 O at 2.51 Å and 12 Y at 3.40 to 3.67 Å", "Y2": "2 C at 2.40 and 2.49 Å, 2 O at 2.48 and 2.49 Å, 1 N at 2.48 Å and 12 Y at 3.40 to 3.67 Å", "C": "6 Y (2 at 2.40, 2 at 2.47 and 2 at 2.49 Å)", "O": "6 Y (2 at 2.48, 2 at 2.49 and 2 at 2.51 Å)", "N": "6 Y (2 at 2.36 and 4 at 2.48 Å)"}, "lowest_mixture_of_other_formulas": [{"formula": "Y6C2O3N", "space_group": "C2/m", "share_of_atoms": 0.623, "formation_energy_eV_per_atom": -2.198, "structure_is_from": "Alexandria"}, {"formula": "Y2C", "space_group": "R-3m", "share_of_atoms": 0.195, "formation_energy_eV_per_atom": -0.418, "structure_is_from": "the Materials Project"}, {"formula": "Y6CO2N3", "space_group": "C2/m", "share_of_atoms": 0.156, "formation_energy_eV_per_atom": -2.206, "structure_is_from": "Alexandria"}, {"formula": "Y", "share_of_atoms": 0.026}], "energy_above_that_mixture_meV_per_atom": 15}, "structure": {"cell": {"a": 6.112, "b": 10.55, "c": 6.065, "beta": 109.75}, "sites": [["Y", "4i", 0.2416, 0, 0.7675], ["Y", "8j", 0.2427, 0.1716, 0.242], ["C", "4g", 0, 0.3325, 0], ["O", "4h", 0, 0.1674, 0.5], ["N", "2a", 0, 0, 0]], "relaxed_in": "r²SCAN", "before_relaxation": {"source": "a calculated one from the Alexandria database", "space_group": "C2/m", "cell": {"a": 6.135, "b": 10.59, "c": 6.097, "beta": 109.73}, "sites": [["Y", "4i", 0.2419, 0, 0.7675], ["Y", "8j", 0.2426, 0.1716, 0.2414], ["C", "4g", 0, 0.3325, 0], ["O", "4h", 0, 0.1673, 0.5], ["N", "2a", 0, 0, 0]]}}, "notes_on_the_results": {"notes": ["Through its 2 C, 2 O and 1 N, each Y shares edges with 8 Y, and corners with 9 Y (Y–C/O/N–Y 93 to 180°).", "The relaxed crystal is itself among the listed phases, one from Alexandria.", "No lower state came from starting with parallel spins."]}, "run_times": {"relaxation_and_ground_state": ["The learned potential PET-MAD, first guess at the structure, which DFT may not use (11 atoms): 15 s on 4 vCPUs (AMD EPYC).", "r²SCAN single point, 2 runs (11 atoms): 13 s (192 k-points, light settings) and 15 s (60 k-points, spin-polarised) on 4 vCPUs (AMD EPYC).", "r²SCAN single point, 3 runs (11 atoms): from 9 s (192 k-points, spin-polarised, light settings) to 10 s (8×8×8 k-mesh) on 16 vCPUs (AMD EPYC), summing to 28 s.", "r²SCAN relaxation (11 atoms, 6×6×6 k-mesh, 5 steps): 10 s on 16 vCPUs (AMD EPYC).", "r²SCAN single point with band energies (11 atoms, 294 k-points, bands at 354 k-points): 15 s on 16 vCPUs (AMD EPYC).", "Together these used 17 vCPU-minutes."]}}